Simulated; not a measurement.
{"formula": "Hf2Zr3N4", "space_group": "P-3m1", "property": "orbital make-up of the electronic states", "method": {"name": "r²SCAN, with Löwdin's projections of the states", "program": "our DFT code", "known_error": "In our tests on 61 crystals, our DFT code and VASP agreed within 0.05 eV on a centre and 1 point on a share nine times in ten, but another choice of orbitals often changes a share by 10 to 60% of itself, and typically moves a centre by 0.1 eV, or by 0.3 for an early metal's d and 0.7 for a metal's p."}, "notes": ["Our DFT code projects the states on free atoms' orbitals, made orthogonal by Löwdin's method, and our own script averages over energy, so counts and shares are approximate.", "A shell's centre is the mean energy of the middle 80% of its filled states, over all its element's atoms, and its marks are the means around their 10% and 90% points. Its count includes its share of the bonds, so a formally empty shell has one too.", "What a shell has below the lowest energy that is counted, as in the 2s bands of N, O and F, is left out, so its count can be short.", "Energies are from the Fermi level, and states are counted down to −12 eV. A shell may have gaps between its marks, so its centre is a mean and needn't be a level. Weight in a distant band can pull a mark far out, and the centre too.", "Densities of states are of both spins, and are converged to about 5%, except beside narrow peaks and in dips. Those at the Fermi level are averaged over about 0.1 eV, so beside a steep edge they take in its tail.", "The rest of the states lies in shells that aren't named, such as most elements' outer s, or in no orbital, as between the atoms. Most metals' empty p shells aren't projected on, so their neighbours' counts and shares take in part of that weight.", "These states are calculated without spin–orbit coupling, which would split Hf 5d."], "values": {"filled_shells": {"Hf 5d": {"electrons_per_atom": 2.3, "centre_eV": -4.78, "lower_mark_eV": -7.0, "upper_mark_eV": -0.9}, "Zr 4d": {"electrons_per_atom": 2.7, "centre_eV": -2.64, "lower_mark_eV": -6.2, "upper_mark_eV": -0.3}, "N 2p": {"electrons_per_atom": 4.1, "centre_eV": -5.42, "lower_mark_eV": -7.0, "upper_mark_eV": -3.7}}, "states_at_the_fermi_level_per_eV_per_atom": 0.45, "mean_states_per_eV_per_atom_in_ranges_from_the_fermi_level": {"−1.5 to 0 eV": 0.42, "−0.3 to 0 eV": 0.46, "0 to 0.3 eV": 0.39, "0 to 1.5 eV": 0.36}, "shares_at_the_fermi_level_percent": {"Zr 4d": 65, "Hf 5d": 15, "N 2p": 11, "the rest": 9}, "states_at_the_fermi_level_per_eV_per_atom_of_its_element": {"Hf 5d": 0.3, "Zr 4d": 0.86, "N 2p": 0.11}}, "structure": {"cell": {"a": 3.23, "c": 13.188}, "sites": [["Hf", "2d", "1/3", "2/3", 0.2012], ["Zr", "1a", 0, 0, 0], ["Zr", "2d", "1/3", "2/3", 0.5996], ["N", "2c", 0, 0, 0.2951], ["N", "2d", "1/3", "2/3", 0.8956]], "relaxed_in": "r²SCAN", "starting_structure": "a calculated one from the Alexandria database"}, "ground_state": {"method": "r²SCAN", "program": "our DFT code", "energy_above_hull_meV_per_atom": 39, "magnetic_order": "none"}, "notes_on_the_results": {"notes": ["Within 1.5 eV of the Fermi level the density of states, per eV and atom and averaged over about 0.1 eV, is highest (0.59) at −0.85 eV. It stays above half of that from −1.63 to −0.68 eV. Within 1.5 eV of the Fermi level it is lowest (0.23) at −0.60 eV."]}, "run_times": {"this_property": ["Our DFT code, r²SCAN single point with density of states (9 atoms, 507 k-points, 2,645-point k-mesh for the density of states): 13 s on 16 vCPUs (AMD EPYC)."]}}